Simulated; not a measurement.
{"formula": "PtS2", "space_group": "P-3m1", "property": "dielectric response", "method": {"name": "r²SCAN perturbation theory for the field, and r²SCAN+rVV10 finite displacements for the vibrations, at 0 K", "program": "dft"}, "notes": ["In our tests on crystals that have gaps under 1.5 eV and no Pb or Bi, the electronic permittivity was up to 40% off.", "The indices and the reflectance, at normal incidence, hold well below the gap and above the vibrations, and the polarisability is by Clausius and Mossotti's relation. A single permittivity is a mean over directions, and the single index and the reflectance follow from the mean electronic permittivity. The principal indices are listed lowest first, and the birefringence is their spread.", "Tensors have x along a and y in the plane of a and b, and a Born tensor is that of the atom at its site's listed position, with a row for each direction of the field.", "The listed frequencies are harmonic, at Γ and transverse, with each degenerate set given once. Stability away from Γ wasn't calculated.", "The values leave out spin–orbit coupling."], "caution": "Some of these results are doubtful; see the notes after them.", "structure": {"cell": {"a": 3.552, "c": 5.128}, "sites": [["Pt", "1a", 0, 0, 0], ["S", "2d", "1/3", "2/3", 0.2391]], "relaxed_in": "r²SCAN+rVV10", "starting_structure": "a calculated one from the Open Quantum Materials Database"}, "values": {"static_permittivity": 16.2, "electronic_permittivity": 14.9, "ionic_permittivity": 1.28, "refractive_index": 3.86, "principal_refractive_indices": [3.138, 4.173, 4.173], "birefringence": 1.036, "reflectance_below_the_gap": 0.346, "electronic_polarisability_Å3_per_formula_unit": 11.0, "static_permittivity_tensor": [[19.3, 0, 0], [0, 19.3, 0], [0, 0, 9.85]], "electronic_permittivity_tensor": [[17.4, 0, 0], [0, 17.4, 0], [0, 0, 9.85]], "born_charges_e": [{"site": "Pt", "mean": 2.06, "tensor": [[3.18, 0, 0], [0, 3.18, 0], [0, 0, -0.16]]}, {"site": "S", "mean": -1.03, "tensor": [[-1.59, 0, 0], [0, -1.59, 0], [0, 0, 0.08]]}], "infrared_active_frequencies_cm-1": [310, 327], "permittivity_that_each_adds": [1.27, 0.0], "other_optical_frequencies_cm-1": [305, 344], "highest_polar_longitudinal_frequency_cm-1": 328}, "measured": ["Measured on PtS2 (P-3m1): highest zone-centre phonon 343 cm⁻¹ (film, Raman)."], "ground_state": {"method": "r²SCAN+rVV10", "program": "dft", "energy_above_hull_meV_per_atom": 0, "magnetic_order": "none"}, "notes_on_the_results": {"notes": ["The least direct gap is only 1.03 eV in r²SCAN, whose gaps are usually too narrow, so the electronic permittivity and the figures that follow from it may be too large. In our tests r²SCAN's ε∞ was 7% above measurement in GaAs, but 29% in Cu₂O, whose band edge has d states.", "Of the 1.28 that the ions add to the mean permittivity, 1.27 comes from the vibration at 310 cm⁻¹ (kinetic energy 75% S and 25% Pt). The polar vibrations' mean frequency, weighted by what each adds and taken over inverse squares, is 310 cm⁻¹.", "The lowest optical vibration's kinetic energy is 100% S, and the highest one's 100% S.", "The structure's symmetry forbids piezoelectricity.", "The remaining notes are on the crystal's structure and ground state.", "The crystal's relaxation began in space group C2/m with 3 atoms in the primitive cell, and ended within 0.03 Å of the higher symmetry of space group P-3m1.", "At its size, the gap in r²SCAN+rVV10 is typically 20 to 40% too narrow, by our tests, and can be under half the real one."], "on_the_method": {"known_error": "In our tests against measurements, in r²SCAN, electronic permittivities over 5, in transition metals' compounds, were typically 16% too high (12 crystals), and static ones under 20 in those compounds were 13% off (10, mostly measured at room temperature)."}}, "run_times": {"this_property": ["r²SCAN+rVV10 finite-difference Γ-point phonons with their ground state (3 atoms, 450 k-points): 11 s on 16 vCPUs (AMD EPYC).", "r²SCAN DFPT permittivity and Born charges with their ground state (3 atoms, 450 k-points, 1,323-point k-mesh for the density and further k-points of its own for the field's response): 23 s on 4 vCPUs (AMD EPYC).", "Together these used 4.5 vCPU-minutes."]}}